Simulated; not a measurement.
{"formula": "Ca8AuP5", "space_group": "I-4", "property": "band gap under pressure", "method": {"name": "r²SCAN, from cells of slightly less and more volume with the shape and atoms relaxed, at 0 K", "program": "dft", "known_error": "In our tests of r²SCAN on nine mostly stiff crystals without moments, the gap's dE/d ln V was on average 1.0 eV from the measured one and its dE/dP 7 meV per GPa, though a soft crystal's error per GPa can be many times that."}, "notes": ["The slopes leave out spin–orbit coupling, which can change them.", "The remaining notes are on the crystal's structure and ground state.", "The gap in r²SCAN is typically 20 to 30% too narrow, by our tests.", "With spin–orbit coupling a gap in r²SCAN is usually too narrow, so it needn't be nearer the real one than the gap without."], "caution": "Some of these results are doubtful; see the notes after them.", "values": {"gap_slope_with_pressure_meV_per_GPa": -6.5, "gap_slope_with_log_volume_eV": 0.32, "least_direct_gap_slope_with_log_volume_eV": 0.09, "hydrostatic_bulk_modulus_GPa": 49.2}, "structure": {"cell": {"a": 8.809, "c": 8.7}, "sites": [["Ca", "8g", 0.0695, 0.1911, 0.3175], ["Ca", "8g", 0.0741, 0.3339, 0.9432], ["Au", "2a", 0, 0, 0], ["P", "2c", 0, 0.5, 0.25], ["P", "8g", 0.1355, 0.2524, 0.6304]], "relaxed_in": "r²SCAN", "starting_structure": "a guess, made by putting other elements into another crystal's structure, and relaxing or resizing it with learned potentials"}, "ground_state": {"method": "r²SCAN", "program": "dft", "energy_above_hull_meV_per_atom": 0, "band_gap_eV": 1.36, "band_gap_with_spin_orbit_eV": 1.08, "magnetic_order": "none"}, "notes_on_the_results": {"notes": ["With 2% less and more volume (steps of 0.02 in ln V), and the shape and atoms relaxed, the pressure changes by +1.03 and −0.94 GPa, which is a bulk modulus of 49.2 GPa. Each 1% of volume changes a by 0.35% and c by 0.30%.", "The r²SCAN gap changes by −6 meV when squeezed and by +7 meV when stretched, so dE/d ln V is 0.32 eV and dE/dP is −6.5 meV per GPa.", "The least direct gap changes by −2 meV when squeezed and by +2 meV when stretched, so its dE/d ln V is 0.09 eV and its dE/dP is −1.8 meV per GPa.", "A slope of under 1 eV in the volume is within the method's error, so even its sign is unsure."]}, "run_times": {"this_property": ["r²SCAN relaxation in a fixed cell, 5 runs (14 atoms, 108 k-points): from 15 s (1 step) to 29 s (3 steps) on 16 vCPUs (Intel Xeon), summing to 2.0 min.", "r²SCAN single point with band energies, 3 runs (14 atoms, 3×3×3 k-mesh, bands at 18 k-points): 18 to 22 s each on 4 vCPUs (Intel Xeon), summing to 59 s.", "Together these used 37 vCPU-minutes."]}}